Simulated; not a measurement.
{"formula": "YZnPO", "space_group": "R-3m", "property": "point defect", "of": {"defect": "O on P's site"}, "method": {"name": "HSE06 supercell at one k-point, with the atoms held where r²SCAN left them after a search in PBEsol, and corrected for its size", "program": "VASP 6.6.1, with our DFT code for the band gap and the permittivities, and pydefect 0.10.1 for the correction", "known_error": "This sort of defect wasn't checked systematically, but donors' levels deeper than 0.1 eV were 0.3 eV from measured ones on average, and anion vacancies' 0.5 eV."}, "notes": ["Charges from +1 to −3 were calculated, in a supercell of 56 atoms whose images lie 10.3 Å apart. There, at one mean-value k-point, away from Γ, VASP relaxed 20 defect structures with PBEsol, and then, with r²SCAN, the best at each charge that the defect held. A relaxation stops, often at its first step in the second functional, once it is predicted to gain under 4 meV more in the first or 8 meV in the second, and that gain is counted. One that runs out of steps may have up to 50 meV left. The size correction (after Kumagai and Oba) uses a static permittivity of 16 to 21 by axis.", "Only the nearest neighbours are listed, so longer bonds may be left out.", "The remaining notes are on the crystal's structure and ground state.", "The gap in r²SCAN is typically 20 to 30% too narrow, by our tests."], "caution": "Some of these results are doubtful; see the notes after them.", "values": {"host_band_gap_eV": 2.04, "stable_charges": [1, -1, -3], "further_charges_may_be_stable": true, "transition_levels": [{"charges": "+1/-1", "above_valence_band_eV": 0.29, "below_conduction_band_eV": 1.75}, {"charges": "-1/-3", "above_valence_band_eV": 1.89, "below_conduction_band_eV": 0.16}]}, "structure": {"cell": {"a": 3.875, "c": 30.299}, "sites": [["Y", "6c", 0, 0, 0.1203], ["Zn", "6c", 0, 0, 0.3037], ["P", "6c", 0, 0, 0.3877], ["O", "6c", 0, 0, 0.1945]], "relaxed_in": "r²SCAN", "starting_structure": "a calculated one from the Materials Project"}, "ground_state": {"method": "r²SCAN", "program": "our DFT code", "energy_above_hull_meV_per_atom": 0, "magnetic_order": "none"}, "notes_on_the_results": {"notes": ["VASP then ran HSE06 on five of the defect's structures and on the perfect cell, with the atoms held. Those are the states that were stable in r²SCAN or might become so, and the hybrid hasn't tested any other charge. The valence-band top is the perfect cell's highest level, moved by r²SCAN's step from its k-point to the true top, and the gap of 2.0 eV is HSE06's by our DFT code.", "As the Fermi level rises through the gap, the defect's charge goes from +1 to −1, then −3. (+1/−1) lies 0.29 eV above the valence-band top and 1.75 eV below the conduction-band bottom. It takes more than one electron at once (negative U), and there the charge 0 lies 0.13 eV higher. (−1/−3) lies 1.89 eV above the valence-band top and 0.16 eV below the conduction-band bottom. It takes more than one electron at once, but there the charge −2 lies 0.03 eV higher, so near that a negative U isn't shown.", "Counting from the valence-band top, the study from r²SCAN's energies, in the same gap, has (+1/−1) at 0.32 eV; (−1/−3) at 1.81 eV.", "At a charge of +1, it has 3 Y at 2.25 Å, where P had 4 Zn at 2.36 to 2.54 Å and 3 Y at 3.00 Å (of which 4 Zn are now 3.11 to 3.88 Å away), and lies 1.1 Å off the site. At a charge of −1, it has 3 Y at 2.20 Å, where P had 4 Zn at 2.36 to 2.54 Å and 3 Y at 3.00 Å (of which 4 Zn are now 2.87 to 3.75 Å away), and lies 1.3 Å off the site. At a charge of −3, it has 1 Zn at 2.09 Å and 3 Y at 2.17 to 2.20 Å, where P had 4 Zn at 2.36 to 2.54 Å and 3 Y at 3.00 Å (of which 3 Zn are now 3.08 to 4.15 Å away), and lies 1.5 Å off the site, and one Zn atom has moved 1.4 Å towards the defect's site.", "That near the conduction-band bottom, and at so high a charge, (−1/−3) may not lie in the gap at all, given the error of the correction for the cell's size.", "The remaining notes are on the crystal's structure and ground state.", "Learned potentials relaxed some other structures of this formula and put them higher, and DFT didn't calculate them, so one may still be lower."]}, "run_times": {"this_property": ["Our DFT code, r²SCAN single point (8 atoms, 100 k-points): 6 s on 4 vCPUs (AMD EPYC).", "Our DFT code, HSE06 single point with band energies (8 atoms, 100 k-points, bands at 2 k-points): 32 s on 16 vCPUs (AMD EPYC).", "Our DFT code, r²SCAN single point with band energies (8 atoms, 169 k-points, bands at 4 k-points): 7 s on 4 vCPUs (AMD EPYC).", "Our DFT code, r²SCAN DFPT Γ-point phonons, permittivity and Born charges with their ground state (8 atoms, 121 k-points, further k-points of its own for the field's response): 25 s on 16 vCPUs (AMD EPYC).", "pydefect, finite-size charge corrections, 24 runs: 2 to 3 s each on 4 vCPUs (AMD EPYC), summing to 66 s.", "Its runs, timed or not, include those on the perfect crystal, and the semilocal search for the defect's structures."]}}